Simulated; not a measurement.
{"formula": "C15H14Cl2", "space_group": "P-1", "property": "refractive index and optical absorption", "method": {"name": "r²SCAN+rVV10 by independent particles, moved to HSE06's gap, without excitons, local fields, phonons or spin–orbit coupling", "program": "dft", "known_error": "In our tests on three crystals of molecules or rare-gas atoms the refractive index was 6 to 9% too high, partly because their relaxed cells are denser than the measured ones."}, "notes": ["Local fields, which are strong in a molecule or a molecular ion, would lower the index most along its bonds, and can halve the birefringence.", "The onsets rest on HSE06's gap, which is too narrow in such crystals, and leave out excitons, which lower a real edge and so take back much of that error, or reverse it. In our two tests, that gap lay 0.3 and 0.4 eV above the measured edge of absorption.", "The remaining notes are on the crystal's structure and ground state.", "In a crystal of molecules, the gap in r²SCAN+rVV10 was typically 35 to 45% narrower than by G₀W₀ in our tests."], "values": {"refractive_index_at_long_wavelengths": 1.78, "electronic_permittivity": 3.19, "refractive_index_at_589_nm": 1.83, "refractive_index_at_589_nm_by_polarisation": {"at 20° from b": 1.63, "at 47° from a": 1.78, "at 32° from c": 2.06}, "birefringence_at_long_wavelengths": 0.356, "birefringence_at_589_nm": 0.422, "abbe_number": 22, "onset_of_direct_absorption_at_1_per_μm_eV": 4.47, "onset_above_band_gap_eV": 0.0, "onset_of_direct_absorption_at_10_per_μm_eV": 4.52, "direct_absorption_at_589_nm_per_μm": 0, "efficiency_of_an_ideal_solar_cell_0.5_μm_thick_by_direct_absorption_percent": 0.0}, "structure": {"cell": {"a": 5.96, "b": 10.107, "c": 11.05, "alpha": 101.49, "beta": 97.78, "gamma": 101.66}, "sites": [["C", "2i", 0.0049, 0.2393, 0.2556], ["C", "2i", 0.0093, 0.7737, 0.5045], ["C", "2i", 0.1003, 0.2745, 0.4001], ["C", "2i", 0.1053, 0.8046, 0.4207], ["C", "2i", 0.1168, 0.8453, 0.2086], ["C", "2i", 0.1661, 0.4299, 0.3932], ["C", "2i", 0.1887, 0.4776, 0.1105], ["C", "2i", 0.2306, 0.8468, 0.3292], ["C", "2i", 0.2438, 0.8946, 0.1238], ["C", "2i", 0.2423, 0.3468, 0.2789], ["C", "2i", 0.343, 0.2625, 0.3663], ["C", "2i", 0.3476, 0.4096, 0.1818], ["C", "2i", 0.4011, 0.0572, 0.7252], ["C", "2i", 0.4742, 0.8931, 0.3599], ["C", "2i", 0.4845, 0.9455, 0.1573], ["H", "2i", 0.0018, 0.1345, 0.2045], ["H", "2i", 0.0208, 0.4775, 0.3734], ["H", "2i", 0.0704, 0.1946, 0.8173], ["H", "2i", 0.0305, 0.3995, 0.0621], ["H", "2i", 0.1515, 0.7259, 0.7731], ["H", "2i", 0.1533, 0.8939, 0.0315], ["H", "2i", 0.1424, 0.5595, 0.1758], ["H", "2i", 0.214, 0.0193, 0.6982], ["H", "2i", 0.2742, 0.5224, 0.042], ["H", "2i", 0.3052, 0.4965, 0.4674], ["H", "2i", 0.3562, 0.1587, 0.3212], ["H", "2i", 0.4169, 0.0129, 0.9077], ["H", "2i", 0.4361, 0.1086, 0.5486], ["H", "2i", 0.4944, 0.3178, 0.4386], ["Cl", "2i", 0.3863, 0.4622, 0.7409], ["Cl", "2i", 0.422, 0.275, 0.0702]], "relaxed_in": "r²SCAN+rVV10", "starting_structure": "a measured one from the Crystallography Open Database"}, "ground_state": {"method": "r²SCAN+rVV10", "program": "dft", "energy_above_hull_meV_per_atom": 257, "magnetic_order": "none"}, "notes_on_the_results": {"notes": ["Every transition is moved up by 0.76 eV, which makes the least direct gap 4.47 eV, as in HSE06. That is also its band gap.", "The transition across r²SCAN+rVV10's least direct gap, at Γ, is forbidden or nearly so: its Kane energy 2|p|²/m is under 0.01 eV. The first transition at that point whose mean Kane energy is 1 eV or more lies 0.14 eV higher. But absorption is strong just above that gap, so the transition across the least direct gap doesn't describe the edge.", "Some polarisation reaches 1 per μm at 4.47 eV, and at 5.28 eV all of them do, a spread of 0.81 eV. The first polarisation lies at 28° from c and the last at 14° from b, 84° apart.", "Up to 11 eV, the mean ε₂, smoothed by 0.1 eV, has 5 peaks, of which the lowest in energy and the most prominent are 6.7 at 4.7 eV, 1.7 at 5.6 eV, 1.8 at 6.1 eV and 3.4 at 7.3 eV."]}, "run_times": {"this_property": ["HSE06 single point with band energies (62 atoms, 12 k-points, bands at 6 k-points): 39 s on 32 vCPUs (Intel Xeon).", "r²SCAN+rVV10 single point with independent-particle optics (62 atoms, 36 k-points, 18-point k-mesh for the optics, 239 bands, k·p interpolation between the k-points): 78 s on 16 vCPUs (Intel Xeon).", "r²SCAN+rVV10 single point with independent-particle optics (62 atoms, 36 k-points, 1 k-point for the optics, 94 empty bands): 54 s on 16 vCPUs (Intel Xeon).", "Together these used 56 vCPU-minutes."]}}